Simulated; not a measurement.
{"formula": "Cs2FeTe2", "space_group": "Ibam", "property": "relaxed structure and formation energy", "method": {"name": "r²SCAN+rVV10", "program": "dft"}, "notes": ["A learned potential took the relaxation's first steps, and DFT finished it. No distortion of lower symmetry was looked for, except any that an order of spins or orbitals brings, so the crystal may be unstable against one.", "The values with spin–orbit coupling rest on a further run, with no atom moved and the spins started along c. All the others leave it out.", "In our tests the cohesive energies of 22 transition metals missed by 0.4 eV per atom on average, and a compound carries its elements' errors in proportion.", "The formation energy is relative to bcc Cs, ferromagnetic bcc Fe and trigonal Te.", "Our list of phases has no other structure of this formula, so none was compared.", "Its gap is called direct or indirect in the zone of the magnetic cell, which is twice as large as the crystal's primitive cell and folds its bands.", "r²SCAN's large moments can open a gap in a chalcogenide or pnictide of Fe, Co or Ni that is really a metal, as FeSe is, though a real gap may also be over twice as wide.", "r²SCAN+rVV10 can choose the wrong magnetic order, or give one to a crystal that really has none.", "r²SCAN puts the magnetic metals Cr, Fe and Co too low in energy beside many of their compounds, so this crystal's energy above the hull may be too high."], "caution": "Some of these results are doubtful; see the notes after them.", "values": {"formation_energy_eV_per_atom": -0.864, "energy_above_hull_meV_per_atom": 40, "cohesive_energy_eV_per_atom": 3.16, "band_gap_eV": 0.99, "gap_is_direct": true, "least_direct_gap_eV": 0.99, "density_g_per_cm3": 4.64, "volume_Å3_per_atom": 41.31, "magnetic_order": "antiferromagnetic", "kind_of_order_is_decided_in_this_method": false, "net_moment_μB_per_formula_unit": 0.0, "formation_energy_with_spin_orbit_eV_per_atom": -0.859, "band_gap_with_spin_orbit_eV": 0.99, "dimensions_of_bonding": 3, "is_polar": false, "nearest_neighbours_Å": {"Fe–Te": 2.67, "Cs–Te": 3.73}, "neighbours": {"Cs": "6 Te at 3.73 to 4.08 Å and 2 Fe at 3.84 Å", "Fe": "4 Te at 2.67 Å [FeTe₄ tetrahedron, angles 99 to 117°]", "Te": "2 Fe at 2.67 Å (81° apart) and 6 Cs at 3.73 to 4.08 Å"}, "shortest_distances_of_other_pairs_Å": {"Fe–Fe": 3.45}, "lowest_mixture_of_other_formulas": [{"formula": "Cs7Fe4Te8", "space_group": "Cc", "share_of_atoms": 0.8, "formation_energy_eV_per_atom": -0.87}, {"formula": "Cs5Te3", "space_group": "I4/m", "share_of_atoms": 0.168, "formation_energy_eV_per_atom": -1.231, "structure_is_from": "the Materials Project"}, {"formula": "Fe", "share_of_atoms": 0.032}], "energy_above_that_mixture_meV_per_atom": 40}, "structure": {"cell": {"a": 7.88, "b": 15.179, "c": 6.908}, "sites": [["Cs", "8j", 0.1684, 0.3537, 0], ["Fe", "4a", 0, 0, 0.25], ["Te", "8j", 0.1777, 0.0977, 0]], "relaxed_in": "r²SCAN+rVV10", "before_relaxation": {"source": "a calculated one from the Open Quantum Materials Database", "space_group": "Ibam", "cell": {"a": 7.979, "b": 15.358, "c": 6.987}, "sites": [["Cs", "8j", 0.1728, 0.3552, 0], ["Fe", "4a", 0, 0, 0.25], ["Te", "8j", 0.1753, 0.0967, 0]]}}, "notes_on_the_results": {"notes": ["The hull is built from a list of measured and predicted phases of these elements, in the same method. Most of those were relaxed by a learned potential and then loosely by DFT, which in a few left the potential's cell as it was. Where a further search of such a phase's structure and magnetic order ended lower and lowers the hull, that result counts.", "Through its 4 Te, Fe shares edges with 2 Fe. That count leaves out Cs.", "The relaxed crystal is itself among the listed phases, one built by analogy.", "The magnetic order is undecided, since the lowest states are too close to rank with confidence."], "on_the_method": {"known_error": "On compounds with a large volume per atom in our tests, it missed measured formation enthalpies by 0.06 eV per atom and volumes by 1.7% on average. Its competing phases and elements may have used any of our builds. Put on one zero, their energies agreed within 0.13 meV per atom in nine of ten, but about one magnetic run in fifty ended in another state."}}, "run_times": {"relaxation_and_ground_state": ["The learned potential PET-OMat, first guess at the structure, which DFT may not use (10 atoms): 10 s on 4 vCPUs (Intel Xeon).", "r²SCAN+rVV10 single point, 6 runs (10 atoms): from 10 s (32 k-points, light settings) to 33 s (24 k-points, spin-polarised) on 4 vCPUs (Intel Xeon), summing to 2.0 min.", "r²SCAN+rVV10 single point, 8 runs (spin-polarised): from 6 s (20 atoms, 16 k-points, light settings) to 33 s (20 atoms, 24 k-points, light settings) on 16 vCPUs, summing to 2.6 min.", "r²SCAN+rVV10 relaxation, 3 runs (spin-polarised): from 12 s (10 atoms, 96 k-points, 2 steps) to 31 s (20 atoms, 48 k-points, 2 steps) on 16 vCPUs (Intel Xeon), summing to 59 s.", "r²SCAN+rVV10 single point with band energies, 3 runs (20 atoms, spin-polarised): from 17 s (18 k-points, bands at 10 k-points) to 90 s (48 k-points, bands at 54 k-points) on 16 vCPUs (Intel Xeon), summing to 2.3 min.", "r²SCAN+rVV10+SOC single point with band energies (20 atoms, 18 k-points, bands at 10 k-points): 41 s on 16 vCPUs (AMD EPYC).", "Together these used 1.9 vCPU-hours."]}}